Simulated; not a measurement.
{"material": "amorphous C₇₁H₁₅Si₁₄ at 2.812 g/cm³", "nominal_atomic_percent": {"C": 71.0, "H": 15.0, "Si": 14.0}, "how_its_cells_were_made": "Learned potentials (NEPs) cooled 6 melts of about 112 atoms (starting temperature 4000 K) at 35 to 140 K/ps, at the stated density. Of several coolings of each, the amorphous one of lowest energy was annealed by the learned potential PET-MAD. The amorphous ones were 5 from NEP89. VASP, in r²SCAN+rVV10 without spin, then relaxed each glass's atoms at 0 K. Springs hindered gas molecules from forming while it was hot. The density is an input. So fast a quench leaves far more dangling bonds than a real film has, and the composition may really crystallise or unmix.", "remarks": ["Some of these results are doubtful; see the notes after them."], "cell": "Number 4 of 5. One cell's values scatter about the glass's.", "atoms_in_the_cell": {"C": 77, "H": 16, "Si": 15}, "structure": {"method": "A learned potential's quench, last relaxed in r²SCAN+rVV10 by our DFT code.", "cubic_cell_side_angstrom": 9.3, "positions_angstrom": {"C": [[8.03, 4.61, 5.77], [0.09, 8.79, 5.34], [1.82, 5.9, 3.84], [3.73, 7.13, 4.77], [7.66, 3.4, 5.24], [4.99, 7.14, 0.86], [2.49, 7.35, 7.19], [6.04, 1.16, 1.72], [0.47, 5.34, 4.15], [0.66, 0.14, 6.44], [5.66, 8.47, 8.13], [6.47, 2.66, 5.74], [8.99, 5.5, 1.75], [1.48, 0.01, 0.83], [6.98, 8.3, 1.32], [1.87, 1.01, 1.71], [2.35, 8.71, 9.2], [2.52, 6.47, 5.01], [8.79, 5.66, 3.2], [7.59, 6.3, 3.62], [2.71, 0.97, 4.05], [1.4, 1.24, 6.06], [7.54, 3.35, 2.85], [5.6, 8.61, 5.58], [4.45, 7.71, 5.8], [3.85, 1.4, 9.22], [5.82, 5.23, 6.56], [3.72, 7.93, 6.92], [2.75, 5.69, 0.69], [7.09, 0.61, 4.29], [1.0, 2.09, 1.72], [5.46, 7.94, 3.18], [8.48, 0.72, 1.17], [6.54, 8.64, 6.88], [8.98, 1.96, 1.4], [2.16, 2.01, 6.89], [7.03, 6.6, 8.87], [7.19, 3.5, 0.23], [3.03, 0.95, 2.58], [5.76, 7.78, 1.82], [8.36, 2.75, 4.07], [3.3, 7.14, 2.46], [0.62, 5.92, 6.51], [5.58, 7.08, 8.78], [9.29, 5.27, 5.5], [0.18, 4.14, 1.33], [7.26, 0.72, 7.18], [0.11, 9.14, 0.65], [0.26, 0.4, 4.13], [3.74, 0.79, 4.82], [1.87, 7.03, 2.8], [7.78, 6.39, 7.56], [4.28, 8.93, 7.76], [7.53, 7.4, 4.43], [6.44, 8.41, 4.3], [4.2, 7.44, 3.47], [7.18, 5.32, 6.69], [3.72, 6.68, 1.23], [1.39, 1.37, 4.54], [8.44, 7.83, 5.48], [1.83, 7.72, 8.34], [0.59, 7.09, 8.74], [6.59, 2.12, 7.3], [8.91, 2.81, 7.92], [4.98, 0.66, 5.19], [8.29, 1.19, 4.1], [8.24, 3.19, 1.47], [8.95, 8.03, 9.29], [7.5, 2.91, 8.23], [6.07, 1.57, 4.75], [3.49, 0.08, 8.86], [9.26, 6.02, 7.85], [1.9, 6.5, 6.24], [1.33, 3.45, 2.12], [7.68, 7.64, 6.72], [7.7, 7.64, 0.34], [7.21, 0.32, 1.51]], "H": [[3.64, 1.86, 2.47], [0.42, 9.2, 3.18], [9.08, 2.71, 6.85], [2.48, 5.12, 3.45], [4.03, 1.66, 0.93], [2.08, 3.72, 4.87], [1.52, 7.94, 3.27], [5.99, 1.77, 0.82], [6.03, 9.16, 8.87], [0.44, 9.19, 7.46], [8.05, 0.86, 6.46], [0.05, 1.89, 8.35], [3.65, 0.09, 2.35], [7.74, 0.52, 8.13], [4.44, 0.54, 7.14], [5.18, 0.51, 1.69]], "Si": [[0.94, 3.19, 3.98], [4.84, 5.64, 7.97], [5.93, 2.4, 3.05], [7.31, 5.3, 0.8], [2.76, 4.87, 8.28], [4.89, 2.4, 8.05], [1.14, 6.45, 1.19], [3.26, 3.33, 6.54], [6.49, 5.04, 2.88], [0.49, 4.27, 8.65], [3.07, 4.04, 1.48], [5.14, 3.98, 5.5], [2.43, 2.51, 8.66], [5.27, 3.96, 0.32], [4.47, 4.15, 3.31]]}}, "density": {"method": "It's an input.", "g_per_cm3": 2.81}, "pressure": {"method": "The static pressure at that density, in r²SCAN+rVV10 by our DFT code.", "known_error": "It was within 1.5 GPa of VASP's in 19 films. It depends on the quench, and isn't a prediction of a deposited film's stress.", "caution": "Some of these results are doubtful; see the notes after them.", "gpa": 18.9, "notes_on_the_results": {"caution": ["At this density the quenched network is strongly compressed, so the values below aren't those of a film that is free of stress."]}}, "thermal_conductivity": {"method": "Calculated by the harmonic theory of Allen and Feldman, in r²SCAN+rVV10 without spin, by our plane-wave PAW DFT code. That relaxed the cell's atoms again at its volume, to 0.003 eV/Å, and found its force constants by perturbation theory, at 500 eV and the k-point (¼, ¼, ¼). They were interpolated to 4×4×4 wavevectors. The long-ranged forces of the Born charges are left out in this cell, where the filled and empty levels at that k-point, which may be a defect's, lie within 0.5 eV, and the levels there are smeared by 0.05 eV. A mode's diffusivity sums its couplings to the others by the heat flux, and we gave that sum's delta function a Gaussian's standard deviation of 2.5 meV, which is four spacings of the lower half of the modes. The modes have Bose–Einstein statistics, and the structure is frozen at every temperature. Anharmonicity, the long free paths of sound waves, any electrons' heat and a film's interfaces are left out.", "known_error": "It failed its check, and can read far too low. For 17 films of silicon nitride, silicon and carbon at room temperature, it gave a median 0.7 of the measured value, and 0.4 to 1.0 for eight in ten. It told them apart no better than one constant does. Hydrogenated silicon came out at a third of the measured value, and a bulk diamond-like carbon at under a tenth. Three carbon films read 0.8 to 1.5 at room temperature, and 0.4 to 0.9 at 100 K.", "cautions": ["Some of these results are doubtful; see the notes after them."], "at_300_k_w_per_m_k": 1.41, "along_x_y_and_z_at_300_k_w_per_m_k": [1.7, 1.15, 1.4], "by_temperature_w_per_m_k": {"100 K": 0.415, "150 K": 0.721, "200 K": 0.995, "250 K": 1.23, "300 K": 1.41, "400 K": 1.69, "500 K": 1.87, "600 K": 1.99}, "notes_on_the_results": {"cautions": ["In this cell, halving or doubling the Gaussian changes the value at 100 K by 18%."]}}, "notes_on_the_results": {"remarks": ["1 of the 6 melts ended with crystallites or stacked layers, and is left out."]}, "run_times": ["r²SCAN+rVV10 relaxation, perturbation theory and Allen–Feldman sums in our DFT code (108 atoms): 348 s on 16 vCPUs (AMD EPYC)."]}